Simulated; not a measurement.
{"formula": "YSc3Pd4", "space_group": "P4/mmm", "property": "plasma frequency and Fermi velocity", "method": {"name": "r²SCAN", "program": "The DFT code and BoltzTraP2 26.3.1", "known_error": "In our tests on 28 metals, its plasma frequencies missed the measured ones by 13% in the median and were mostly too high, most of all in the magnets Fe and FeSn, at 1.7 and 2.6 times the measured."}, "notes": ["BoltzTraP2 interpolated the bands from 847 irreducible k-points. The sums over the Fermi surface are at 300 K, without spin–orbit coupling. The plasma frequency is Drude's, unscreened. All electrons are taken to have one mean free path λ, which isn't calculated. Correlations that make electrons heavier are left out."], "structure": {"cell": {"a": 4.734, "c": 6.697}, "sites": [["Y", "1a", 0, 0, 0], ["Sc", "1b", 0, 0, 0.5], ["Sc", "1c", 0.5, 0.5, 0], ["Sc", "1d", 0.5, 0.5, 0.5], ["Pd", "4i", 0, 0.5, 0.2636]], "relaxed_in": "r²SCAN", "starting_structure": "a calculated one from the Alexandria database"}, "values": {"plasma_frequency_eV": 6.14, "rms_fermi_velocity_1e5_m_per_s": 6.75, "resistivity_times_mean_free_path_1e-16_ohm_m2": 9.0, "lowest_plasma_frequency_eV": 6.11, "highest_plasma_frequency_eV": 6.19, "resistivity_times_mean_free_path_along_best_axis_1e-16_ohm_m2": 8.86, "resistivity_times_mean_free_path_along_worst_axis_1e-16_ohm_m2": 9.07}, "ground_state": {"method": "r²SCAN", "program": "dft", "energy_above_hull_meV_per_atom": 27, "magnetic_order": "none"}, "notes_on_the_results": {"notes": ["The plasma frequency is 6.11 eV in the ab plane and 6.19 along c, with a root mean square of 6.14. On their own k-mesh, these sums have 0.59 states per eV and atom at the Fermi level.", "The resistivity times λ is 9.07 × 10⁻¹⁶ Ω m² in the ab plane and 8.86 along c, with a harmonic mean of 9.00."]}, "run_times": {"this_property": ["r²SCAN single point with band energies, 2 runs (8 atoms, 294 k-points): 17 s (bands at 60 k-points) and 20 s (bands at 144 k-points) on 4 vCPUs (Intel Xeon).", "r²SCAN single point with band energies, 5 runs (8 atoms, 294 k-points): from 10 s (bands at 320 k-points) to 18 s (bands at 847 k-points) on 16 vCPUs (AMD EPYC), summing to 59 s.", "BoltzTraP2, band interpolation and Boltzmann transport, 4 runs (8 atoms): from 10 s (6 bands, 60 irreducible k-points) to 14 s (7 bands, 847 irreducible k-points) on 4 vCPUs (AMD EPYC), summing to 45 s.", "Together these used 21 vCPU-minutes."]}}